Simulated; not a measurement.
{"formula": "Zr3Ru2In", "space_group": "P4/mmm", "property": "electric field gradients and quadrupole couplings", "method": {"name": "r²SCAN", "program": "dft", "known_error": "In our tests on 74 crystals, 83 quadrupole couplings of various elements lay typically 10% from the measured ones, and within 25% four times in five, though small ones can be far off."}, "notes": ["The gradients are for atoms at rest. Vzz is the tensor's principal value of largest size. A coupling is the size of eQVzz/h, for the isotope's tabulated quadrupole moment Q (Stone, IAEA, INDC(NDS)-0833, 2021). A site's number counts its element's sites in the structure's order.", "Spin–orbit coupling is left out, which can move the gradients at and beside In. In our tests it moved some heavy elements' by next to nothing, and Bi's in Bi₂Se₃ by over half."], "caution": "Some of these results are doubtful; see the notes after them.", "structure": {"cell": {"a": 3.218, "c": 11.005}, "sites": [["Zr", "1a", 0, 0, 0], ["Zr", "2g", 0, 0, 0.2993], ["Ru", "2h", 0.5, 0.5, 0.149], ["In", "1d", 0.5, 0.5, 0.5]], "relaxed_in": "r²SCAN", "starting_structure": "a calculated one from the Alexandria database"}, "values": {"sites": {"Zr1": {"Vzz_1e21_V_per_m2": -3.05, "asymmetry": 0.0, "isotope": "91Zr", "quadrupole_coupling_size_MHz": 13.0, "highest_NQR_line_MHz": 3.9}, "Zr2": {"Vzz_1e21_V_per_m2": 2.06, "asymmetry": 0.0, "isotope": "91Zr", "quadrupole_coupling_size_MHz": 8.76, "highest_NQR_line_MHz": 2.63}, "Ru": {"Vzz_1e21_V_per_m2": 3.5, "asymmetry": 0.0, "isotope": "101Ru", "quadrupole_coupling_size_MHz": 39.0, "highest_NQR_line_MHz": 11.7}, "In": {"Vzz_1e21_V_per_m2": -5.67, "asymmetry": 0.0, "Vzz_axis": "along c", "isotope": "115In", "quadrupole_coupling_size_MHz": 106, "highest_NQR_line_MHz": 17.6}}}, "ground_state": {"method": "r²SCAN", "program": "dft", "energy_above_hull_meV_per_atom": 56, "magnetic_order": "none"}, "notes_on_the_results": {"notes": ["By Löwdin's projections, In's p orbital along the axis of Vzz holds 0.91 electrons, and the two across it 0.78 each on average. These counts move charge from anions to cations, so they compare only between sites with like neighbours, and to about 0.03 electron. In our tests an imbalance of under 0.2 electron followed the gradient poorly.", "At Zr1, Zr2 and Ru, a coarser mesh of k-points may change the gradient by up to a quarter, or by 0.04 × 10²¹ V/m² where it is small."]}, "run_times": {"this_property": ["r²SCAN single point with electric field gradients (6 atoms, 3,380 k-points): 8 s on 16 vCPUs (AMD EPYC).", "r²SCAN single point with electric field gradients (6 atoms, 1,568 k-points): 22 s on 4 vCPUs (Intel Xeon).", "r²SCAN single point (6 atoms, 726 k-points): 24 s on 4 vCPUs (Intel Xeon).", "Together these used 5.2 vCPU-minutes."]}}